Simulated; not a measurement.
{"material": "amorphous SiO₂/largely crystalline HfO₂ with an oxide layer of 50% Nd and 50% Sc, at 3.6×10¹⁴ cations/cm²", "family": "thinner and thicker dipole layers between amorphous silica and largely crystalline hafnia", "design": {"dopant": "Sc", "codopant": "Nd", "share": 50, "cations": 4}, "added_cations_1e14_per_cm2": {"Nd": 1.81, "Sc": 1.81}, "method": "Learned potentials made this structure. NEP89 quenched the two films, and PET-MAD relaxed them, and then, with every mass set to 25 u, melted the middle of the stack at 5000 K, held it at 3200 K for 4.5 ps, cooled it to 1400 K in 9 ps and then to 100 K, and relaxed it. r²SCAN in our DFT code at 500 eV (PAW, Γ point, dipole correction) then relaxed it for up to 12 steps, towards 0.12 eV/Å. Atoms tagged 0 stayed where the potentials put them, and those tagged 2 moved as one body. The undoped stacks' and crystalline oxides' values were calculated beforehand in our DFT code, with the same PAW files. A threshold shift is the vacuum step of a blank, which is the same stack with a layer of HfO₂, less this stack's. The learned potential is poor for open 4f shells, so it melted La in place of Nd, and only the DFT relaxation tells the two apart. There Nd is trivalent, with its 4f electrons held in the core, so their levels are left out of the gap. The blank's layer has as many cations as this one. What HSE06 adds to the blank is taken from a blank with eight. No cell was tested for whether bonds still join the silica to the hafnia.", "check_against_measurements": "At this dose the method failed its check. With La, Al and Y, mean shifts from the blank were 0.165 V off, where predicting no shift gives 0.166, though the three came out in the measured order. From the stack with no layer, which wasn't the check's zero, they were 0.05 V off. The measured values were interpolated or scaled from other doses, and the other elements and quantities are unchecked at this one. No measured shift was compared for Nd. Measured with Sc alone, in other stacks: −0.05 V for a whole film of its oxide, with fixed charge taken out (Adachi et al., ECS Transactions 11(4), 157, 2007).", "limits": "There is no silicon channel, gate metal or fixed charge, and the layer was put at the interface by hand. The potentials have no explicit long-range electrostatics. PET-MAD's energies favour large dipoles more than r²SCAN's do, so it probably exaggerates differences between layers. The slab's free faces can set its gap. The melt's height is fixed by an assumed volume for each oxide, which the added thickness mostly repeats.", "note": "This is one small glass. Its step scatters from glass to glass by 0.6 to 1.2 V, depending on the layer, so only the mean of many is a prediction. A state's shares are as our DFT code divides it among the atoms, and another division would give other shares.", "caution": "Some of these results are doubtful; see the notes after them.", "zero_of_the_shifts": "The blank only adds HfO₂ to HfO₂, which should shift nothing, yet its vacuum step lies 0.21 ± 0.05 V from that of the stack with no layer, for an unknown cause. So the zero of these shifts is unsure by about that much, and those from the blank were mostly more negative than the measured ones.", "threshold_shift_of_all_cells_V": {"mean": -0.239, "standard_error": 0.07, "cells": 127, "mean_from_the_stack_with_no_layer": -0.028}, "r2SCAN": {"vacuum_step_hafnia_less_silica_eV": -1.846, "slab_gap_eV": 3.863, "highest_filled_state_shares": {"O": 0.96, "Si": 0.0, "Hf": 0.04, "Sc": 0.0, "Nd": 0.0}, "lowest_empty_state_shares": {"O": 0.4, "Si": 0.01, "Hf": 0.59, "Sc": 0.0, "Nd": 0.0}, "threshold_shift_V": 0.458, "largest_force_left_eV_per_angstrom": 0.105, "dopants": {"Nd": {"effective_coordination_number": 4.86, "oxygen_bond_angstrom": 2.359, "share_of_its_oxygens_on_Si": 0.12, "share_of_its_oxygens_on_Hf": 0.88}, "Sc": {"effective_coordination_number": 4.46, "oxygen_bond_angstrom": 2.056, "share_of_its_oxygens_on_Si": 0.4, "share_of_its_oxygens_on_Hf": 0.7}}, "Si_O_Si_bridges": 41, "oxygens_on_one_Si": 14, "O_O_bonds": 0}, "structure_from_the_learned_potentials": {"cell_angstrom": [10.5, 10.5, 28.0], "elements": "O O Si O Si O O O O O Si Si O O O O O O O Si O O Si O O O O O Si O O O O Si O Si O Si O O Si O O O Si O O O Si O Si Si Si Si Si O O O O O O O O O Si Si Si Si O Si O Si O O O Hf O O O O O O O Hf Hf O O O O O Hf Hf O O O O O O Hf Hf O O Hf O Hf O O Hf Hf O Hf Hf O O Hf O Hf O O Hf O O O O O O Hf O Hf O O Hf O O O Hf O Hf Hf O O Hf Hf O O O Sc O Nd O Sc O Nd O", "tags": "1110110010000111110001001100101010111010100110110100000000110000011111112122121211122221112122111121111112211221122212222121222211221112112221121111111111", "positions_angstrom": [[1.07, 3.496, 12.192], [0.227, 7.406, 10.123], [1.273, 0.715, 9.337], [2.556, 7.418, 8.764], [1.605, 1.918, 12.003], [9.21, 10.207, 14.426], [2.048, 0.667, 7.937], [3.734, 3.728, 6.003], [1.366, 9.666, 9.84], [0.396, 8.59, 7.719], [4.088, 7.032, 8.413], [5.14, 9.681, 6.884], [4.251, 5.845, 7.326], [0.368, 0.981, 12.397], [7.698, 5.262, 18.954], [5.959, 4.624, 16.71], [0.162, 8.217, 12.752], [10.006, 5.678, 12.019], [7.866, 5.01, 7.614], [4.957, 4.532, 6.687], [5.914, 10.472, 8.086], [8.227, 10.483, 9.342], [1.022, 4.642, 8.577], [4.654, 8.32, 7.623], [5.218, 2.55, 13.12], [6.401, 8.86, 10.216], [7.579, 8.41, 7.915], [7.849, 2.363, 8.353], [9.192, 4.596, 18.999], [9.134, 9.117, 5.842], [3.901, 1.925, 15.379], [1.551, 3.405, 7.665], [7.159, 4.286, 9.979], [1.189, 8.236, 9.067], [4.826, 10.497, 13.681], [9.987, 7.366, 11.594], [2.528, 4.825, 9.298], [7.139, 3.821, 8.433], [4.176, 4.404, 11.543], [9.204, 5.132, 5.471], [0.761, 4.852, 11.343], [6.347, 9.361, 5.809], [3.873, 10.435, 6.211], [0.102, 4.444, 9.88], [7.223, 8.788, 11.618], [7.524, 7.031, 5.728], [2.055, 5.832, 11.472], [10.308, 1.367, 9.108], [2.306, 0.413, 6.353], [2.016, 1.645, 10.459], [7.704, 5.474, 6.065], [7.001, 9.549, 8.909], [0.225, 5.644, 5.859], [2.143, 3.384, 6.123], [7.676, 8.526, 6.289], [5.615, 3.677, 7.904], [6.231, 4.824, 5.659], [2.024, 1.841, 5.62], [4.477, 6.447, 9.904], [8.54, 2.102, 10.956], [0.423, 7.21, 5.403], [0.58, 5.734, 7.452], [1.295, 9.807, 5.687], [1.266, 4.502, 5.294], [0.193, 8.676, 6.127], [3.384, 5.4, 10.56], [4.214, 1.48, 13.82], [8.721, 1.51, 9.45], [8.409, 7.68, 11.441], [5.5, 9.037, 13.957], [3.767, 9.867, 16.685], [4.891, 4.171, 13.015], [9.148, 6.882, 20.871], [8.492, 4.658, 16.066], [7.399, 9.634, 22.645], [5.651, 8.346, 22.265], [3.872, 0.396, 19.004], [2.153, 4.362, 20.682], [2.634, 5.827, 16.711], [3.903, 1.952, 22.704], [6.294, 10.196, 17.649], [9.094, 1.863, 15.897], [6.359, 4.841, 12.974], [9.155, 3.103, 22.269], [0.4, 0.518, 21.171], [5.657, 4.354, 20.685], [0.404, 1.952, 22.698], [7.498, 8.13, 18.874], [9.34, 3.21, 18.236], [0.1, 5.505, 18.975], [9.149, 8.346, 22.264], [7.902, 10.49, 16.03], [3.896, 9.636, 22.639], [7.4, 7.194, 22.692], [3.827, 3.073, 17.691], [0.55, 0.533, 19.111], [3.842, 5.596, 19.109], [6.687, 9.116, 15.052], [7.4, 5.763, 21.165], [8.988, 1.078, 12.846], [4.38, 7.979, 14.424], [6.498, 1.466, 15.866], [5.611, 8.666, 18.588], [6.255, 2.449, 18.294], [3.468, 7.968, 16.122], [3.898, 7.196, 22.691], [3.9, 4.391, 22.637], [0.007, 1.659, 17.307], [10.285, 8.403, 14.748], [0.396, 9.637, 22.636], [3.899, 5.765, 21.165], [9.301, 8.959, 18.524], [8.893, 0.292, 17.841], [7.405, 1.95, 22.706], [3.901, 0.518, 21.177], [0.402, 4.393, 22.633], [3.074, 3.846, 15.989], [5.654, 9.604, 20.687], [2.151, 6.884, 20.867], [5.655, 3.1, 22.272], [2.153, 1.632, 20.883], [1.543, 8.122, 15.583], [5.65, 6.878, 20.875], [1.197, 3.244, 16.145], [2.148, 9.608, 20.681], [9.153, 4.357, 20.682], [2.154, 3.104, 22.267], [5.654, 1.629, 20.89], [4.877, 1.158, 17.187], [1.278, 0.297, 16.762], [9.151, 1.632, 20.885], [7.402, 0.515, 21.178], [0.706, 8.199, 18.548], [3.24, 8.086, 18.411], [5.345, 7.434, 17.074], [2.15, 8.348, 22.261], [9.38, 6.675, 14.665], [2.064, 6.464, 18.509], [0.4, 5.767, 21.16], [7.405, 4.39, 22.64], [9.145, 9.607, 20.685], [5.331, 4.207, 18.487], [2.148, 9.917, 18.348], [0.401, 7.197, 22.687], [3.842, 4.5, 14.23], [6.11, 8.294, 12.658], [7.744, 4.013, 11.778], [2.803, 1.642, 13.024], [10.079, 4.407, 14.642], [8.705, 3.015, 13.324], [7.538, 3.046, 16.733], [8.977, 8.555, 16.544], [7.286, 6.61, 15.969], [7.777, 10.216, 12.082]]}, "structure_after_r2SCAN": {"cell_angstrom": [10.5, 10.5, 28.0], "elements": "O O Si O Si O O O O O Si Si O O O O O O O Si O O Si O O O O O Si O O O O Si O Si O Si O O Si O O O Si O O O Si O Si Si Si Si Si O O O O O O O O O Si Si Si Si O Si O Si O O O Hf O O O O O O O Hf Hf O O O O O Hf Hf O O O O O O Hf Hf O O Hf O Hf O O Hf Hf O Hf Hf O O Hf O Hf O O Hf O O O O O O Hf O Hf O O Hf O O O Hf O Hf Hf O O Hf Hf O O O Sc O Nd O Sc O Nd O", "tags": "1110110010000111110001001100101010111010100110110100000000110000011111112122121211122221112122111121111112211221122212222121222211221112112221121111111111", "positions_angstrom": [[1.042, 3.46, 12.214], [0.235, 7.377, 10.111], [1.25, 0.711, 9.323], [2.556, 7.418, 8.764], [1.535, 1.876, 11.981], [9.133, 10.138, 14.409], [2.048, 0.667, 7.937], [3.734, 3.728, 6.003], [1.338, 9.668, 9.839], [0.396, 8.59, 7.719], [4.088, 7.032, 8.413], [5.14, 9.681, 6.884], [4.251, 5.845, 7.326], [0.275, 0.952, 12.344], [7.56, 5.205, 18.821], [5.841, 4.605, 16.59], [0.122, 8.18, 12.735], [10.0, 5.649, 12.012], [7.866, 5.01, 7.614], [4.957, 4.532, 6.687], [5.914, 10.472, 8.086], [8.225, 10.472, 9.353], [1.022, 4.642, 8.577], [4.654, 8.32, 7.623], [5.135, 2.441, 13.039], [6.38, 8.844, 10.194], [7.579, 8.41, 7.915], [7.849, 2.363, 8.353], [9.048, 4.525, 18.857], [9.134, 9.117, 5.842], [3.795, 1.838, 15.294], [1.551, 3.405, 7.665], [7.159, 4.3, 9.966], [1.189, 8.236, 9.067], [4.771, 10.402, 13.612], [9.968, 7.325, 11.562], [2.521, 4.833, 9.276], [7.139, 3.821, 8.433], [4.154, 4.314, 11.463], [9.204, 5.132, 5.471], [0.763, 4.817, 11.353], [6.347, 9.361, 5.809], [3.873, 10.435, 6.211], [0.114, 4.414, 9.885], [7.202, 8.736, 11.589], [7.524, 7.031, 5.728], [2.063, 5.792, 11.476], [10.285, 1.371, 9.095], [2.306, 0.413, 6.353], [1.969, 1.652, 10.442], [7.704, 5.474, 6.065], [7.001, 9.549, 8.909], [0.225, 5.644, 5.859], [2.143, 3.384, 6.123], [7.676, 8.526, 6.289], [5.615, 3.677, 7.904], [6.231, 4.824, 5.659], [2.024, 1.841, 5.62], [4.467, 6.438, 9.905], [8.485, 2.076, 10.961], [0.423, 7.21, 5.403], [0.58, 5.734, 7.452], [1.295, 9.807, 5.687], [1.266, 4.502, 5.294], [0.193, 8.676, 6.127], [3.379, 5.375, 10.539], [4.138, 1.377, 13.746], [8.704, 1.503, 9.451], [8.39, 7.634, 11.392], [5.418, 8.929, 13.887], [3.701, 9.762, 16.585], [4.835, 4.063, 12.939], [8.996, 6.823, 20.737], [8.438, 4.639, 16.129], [7.246, 9.576, 22.511], [5.499, 8.287, 22.131], [3.715, 0.332, 18.879], [2.001, 4.303, 20.548], [2.538, 5.756, 16.584], [3.75, 1.893, 22.57], [6.181, 10.165, 17.596], [8.936, 1.786, 15.812], [6.302, 4.732, 12.937], [9.003, 3.044, 22.136], [0.248, 0.459, 21.037], [5.504, 4.295, 20.551], [0.252, 1.893, 22.564], [7.308, 8.046, 18.746], [9.205, 3.106, 18.163], [-0.055, 5.439, 18.833], [8.997, 8.288, 22.13], [7.76, 10.41, 15.966], [3.744, 9.577, 22.505], [7.248, 7.136, 22.558], [3.693, 3.025, 17.568], [0.436, 0.499, 18.985], [3.695, 5.543, 18.982], [6.578, 8.982, 15.02], [7.248, 5.704, 21.031], [8.924, 1.054, 12.85], [4.244, 7.899, 14.283], [6.368, 1.374, 15.747], [5.416, 8.624, 18.463], [6.138, 2.421, 18.151], [3.384, 7.86, 16.004], [3.745, 7.138, 22.557], [3.748, 4.333, 22.503], [-0.137, 1.592, 17.205], [10.189, 8.344, 14.707], [0.244, 9.579, 22.502], [3.747, 5.706, 21.031], [9.14, 8.846, 18.452], [8.802, 0.176, 17.739], [7.252, 1.891, 22.572], [3.749, 0.459, 21.043], [0.25, 4.334, 22.499], [2.947, 3.769, 15.861], [5.502, 9.546, 20.553], [1.999, 6.826, 20.733], [5.503, 3.042, 22.138], [2.001, 1.574, 20.749], [1.421, 8.089, 15.612], [5.498, 6.82, 20.741], [1.04, 3.242, 15.994], [1.996, 9.549, 20.547], [9.001, 4.298, 20.548], [2.001, 3.045, 22.133], [5.501, 1.57, 20.756], [4.744, 1.089, 17.082], [1.209, 0.312, 16.626], [8.999, 1.574, 20.752], [7.25, 0.456, 21.044], [0.554, 8.142, 18.46], [3.099, 8.022, 18.302], [5.228, 7.358, 16.967], [1.997, 8.29, 22.127], [9.285, 6.623, 14.61], [1.926, 6.406, 18.372], [0.247, 5.708, 21.026], [7.253, 4.332, 22.506], [8.992, 9.549, 20.551], [5.192, 4.167, 18.348], [1.995, 9.85, 18.197], [0.249, 7.138, 22.553], [3.763, 4.402, 14.127], [6.089, 8.207, 12.612], [7.731, 4.007, 11.752], [2.716, 1.512, 12.985], [9.958, 4.39, 14.608], [8.681, 3.012, 13.315], [7.393, 3.006, 16.592], [8.837, 8.432, 16.49], [7.261, 6.589, 16.041], [7.746, 10.159, 12.085]]}, "notes_on_the_results": {"known_limit": "Where our DFT code holds a lanthanide's 4f shell in the core, it uses pslibrary's PAW files with an added f projector. That projector was set by agreement with VASP, so a repeat in VASP isn't wholly independent. "}, "run_times": ["melt and quench of 2 cells with the learned potential PET-MAD, 64 runs (154 atoms): 2,997 to 4,966 s each on 4 vCPUs (AMD EPYC, Intel Xeon).", "r²SCAN relaxation in our DFT code, 128 runs (154 atoms): 98 to 805 s each on 16 vCPUs (AMD EPYC, Intel Xeon).", "HSE06 single point in our DFT code, 4 runs (154 atoms): 372 to 585 s each on 16 vCPUs (AMD EPYC)."]}